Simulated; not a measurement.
{"formula": "La2Ni3CuGe4", "space_group": "P-4m2", "property": "plasma frequency and Fermi velocity", "method": {"name": "r²SCAN", "program": "The DFT code and BoltzTraP2 26.3.1", "known_error": "In our tests on 28 metals, its plasma frequencies missed the measured ones by 13% in the median and were mostly too high, most of all in the magnets Fe and FeSn, at 1.7 and 2.6 times the measured."}, "notes": ["BoltzTraP2 interpolated the bands from 126 irreducible k-points. The sums over the Fermi surface are at 300 K, without spin–orbit coupling. The plasma frequency is Drude's, unscreened. All electrons are taken to have one mean free path λ, which isn't calculated. Correlations that make electrons heavier are left out."], "structure": {"cell": {"a": 4.208, "c": 9.763}, "sites": [["La", "2g", 0, 0.5, 0.2497], ["Ni", "1a", 0, 0, 0], ["Ni", "2g", 0, 0.5, 0.6195], ["Cu", "1b", 0.5, 0.5, 0], ["Ge", "1c", 0.5, 0.5, 0.5], ["Ge", "1d", 0, 0, 0.5], ["Ge", "2g", 0, 0.5, 0.8694]], "relaxed_in": "r²SCAN", "starting_structure": "a calculated one from the Alexandria database"}, "values": {"plasma_frequency_eV": 4.49, "rms_fermi_velocity_1e5_m_per_s": 5.36, "resistivity_times_mean_free_path_1e-16_ohm_m2": 13.3, "lowest_plasma_frequency_eV": 3.31, "highest_plasma_frequency_eV": 4.98, "resistivity_times_mean_free_path_along_best_axis_1e-16_ohm_m2": 10.8, "resistivity_times_mean_free_path_along_worst_axis_1e-16_ohm_m2": 25.3}, "ground_state": {"method": "r²SCAN", "program": "dft", "energy_above_hull_meV_per_atom": 5, "magnetic_order": "none"}, "notes_on_the_results": {"notes": ["The plasma frequency is 4.98 eV in the ab plane and 3.31 along c, with a root mean square of 4.49. On their own k-mesh, these sums have 0.46 states per eV and atom at the Fermi level.", "The resistivity times λ is 10.8 × 10⁻¹⁶ Ω m² in the ab plane and 25.3 along c, with a harmonic mean of 13.3."]}, "run_times": {"this_property": ["r²SCAN single point with band energies (10 atoms, 256 k-points, bands at 56 k-points): 30 s on 4 vCPUs (AMD EPYC).", "r²SCAN single point with band energies, 2 runs (10 atoms, 256 k-points): 15 s (bands at 126 k-points) and 27 s (bands at 320 k-points) on 16 vCPUs (AMD EPYC).", "BoltzTraP2, band interpolation and Boltzmann transport, 2 runs (10 atoms, 6 bands): 3 s (56 irreducible k-points) and 3 s (126 irreducible k-points) on 4 vCPUs (AMD EPYC).", "Together these used 14 vCPU-minutes."]}}